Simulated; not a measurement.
{"formula": "C11H14CuN4O7", "space_group": "P-1", "property": "orbital make-up of the electronic states", "method": {"name": "r²SCAN+rVV10, with Löwdin's projections of the states", "program": "our DFT code", "known_error": "In our tests on 61 crystals, our DFT code and VASP agreed within 0.05 eV on a centre and 1 point on a share nine times in ten, but another choice of orbitals often changes a share by 10 to 60% of itself, and typically moves a centre by 0.1 eV, or by 0.3 for an early metal's d and 0.7 for a metal's p."}, "notes": ["Our DFT code projects the states on free atoms' orbitals, made orthogonal by Löwdin's method, and our own script averages over energy, so counts and shares are approximate.", "A shell's centre is the mean energy of the middle 80% of its filled states, over all its element's atoms, and its marks are the means around their 10% and 90% points. Its count includes its share of the bonds, so a formally empty shell has one too.", "Energies are from the valence-band top, and states are counted down to −12 eV. A shell may have gaps between its marks, so its centre is a mean and needn't be a level. Weight in a distant band can pull a mark far out, and the centre too.", "The shares of the highest filled and the lowest empty state are means over any states that are degenerate with them. Those within 0.3 eV can differ, since a flatter band nearby can outweigh that state.", "The rest of the states lies in shells that aren't named, such as most elements' outer s, or in no orbital, as between the atoms. Most metals' empty p shells aren't projected on, so their neighbours' counts and shares take in part of that weight.", "The remaining notes are on the crystal's structure and ground state.", "r²SCAN binds monovalent Cu in oxides too weakly against divalent Cu and the metal, by about 0.1 eV for each Cu atom in our test against measurement. So it makes Cu₂O unstable against CuO and Cu, though the real one is stable.", "Without a U, the gap in r²SCAN+rVV10 of a compound with moments on an open d shell can be several times too narrow.", "r²SCAN+rVV10 can choose the wrong magnetic order, or give one to a crystal that really has none."], "caution": "Some of these results are doubtful; see the notes after them.", "structure": {"cell": {"a": 7.403, "b": 9.576, "c": 11.001, "alpha": 108.44, "beta": 96.93, "gamma": 113.45}, "sites": [["Cu", "2i", 0.0293, 0.2565, 0.0406], ["C", "2i", 0.0578, 0.2817, 0.3034], ["C", "2i", 0.093, 0.6577, 0.7281], ["C", "2i", 0.1492, 0.1769, 0.8059], ["C", "2i", 0.2081, 0.6099, 0.6494], ["C", "2i", 0.2286, 0.6203, 0.0392], ["C", "2i", 0.2371, 0.6086, 0.9007], ["C", "2i", 0.2423, 0.1222, 0.7137], ["C", "2i", 0.2832, 0.0877, 0.9485], ["C", "2i", 0.3415, 0.5599, 0.7011], ["C", "2i", 0.3561, 0.5574, 0.8278], ["C", "2i", 0.3663, 0.057, 0.7503], ["O", "2i", 0.0989, 0.2718, 0.4117], ["O", "2i", 0.1279, 0.8155, 0.4176], ["O", "2i", 0.1246, 0.6915, 0.089], ["O", "2i", 0.1347, 0.2387, 0.2079], ["O", "2i", 0.3155, 0.5609, 0.0958], ["O", "2i", 0.3317, 0.6336, 0.3668], ["O", "2i", 0.3523, 0.1207, 0.4193], ["N", "2i", 0.1127, 0.6572, 0.8496], ["N", "2i", 0.1699, 0.1635, 0.9242], ["N", "2i", 0.2877, 0.0505, 0.0565], ["N", "2i", 0.3867, 0.0397, 0.8658], ["H", "2i", 0.0532, 0.2319, 0.785], ["H", "2i", 0.056, 0.7845, 0.4807], ["H", "2i", 0.194, 0.7434, 0.3931], ["H", "2i", 0.196, 0.6124, 0.5512], ["H", "2i", 0.2209, 0.133, 0.6188], ["H", "2i", 0.244, 0.1098, 0.1326], ["H", "2i", 0.258, 0.1661, 0.4061], ["H", "2i", 0.2686, 0.0115, 0.4201], ["H", "2i", 0.345, 0.6206, 0.2771], ["H", "2i", 0.4004, 0.0196, 0.082], ["H", "2i", 0.435, 0.5229, 0.6427], ["H", "2i", 0.4587, 0.5191, 0.8704], ["H", "2i", 0.4519, 0.0159, 0.6863], ["H", "2i", 0.4601, 0.7253, 0.4334]], "relaxed_in": "r²SCAN+rVV10", "starting_structure": "a measured one from the Crystallography Open Database"}, "values": {"filled_shells": {"Cu 3d": {"electrons_per_atom": 9.3, "centre_eV": -2.14, "lower_mark_eV": -4.3, "upper_mark_eV": -0.7}, "C 2p": {"electrons_per_atom": 2.5, "centre_eV": -5.56, "lower_mark_eV": -10.1, "upper_mark_eV": -1.7}, "O 2p": {"electrons_per_atom": 4.9, "centre_eV": -3.61, "lower_mark_eV": -7.6, "upper_mark_eV": -1.3}, "N 2p": {"electrons_per_atom": 3.7, "centre_eV": -5.03, "lower_mark_eV": -9.9, "upper_mark_eV": -1.1}, "H 1s": {"electrons_per_atom": 0.5, "centre_eV": -6.52, "lower_mark_eV": -9.6, "upper_mark_eV": -3.7}}, "shares_within_0.3_eV_of_the_valence_band_top_percent": {"N 2p": 32, "Cu 3d": 29, "O 2p": 21, "C 2p": 11, "H 1s": 1, "the rest": 6}, "shares_within_0.3_eV_of_the_conduction_band_bottom_percent": {"Cu 3d": 57, "O 2p": 19, "N 2p": 12, "C 2p": 3, "H 1s": 1, "the rest": 8}, "shares_of_the_highest_filled_state_percent": {"O 2p": 32, "Cu 3d": 28, "N 2p": 25, "C 2p": 6, "H 1s": 1, "the rest": 8}, "shares_of_the_lowest_empty_state_percent": {"Cu 3d": 57, "O 2p": 19, "N 2p": 12, "C 2p": 3, "H 1s": 1, "the rest": 9}}, "ground_state": {"method": "r²SCAN+rVV10", "program": "our DFT code", "energy_above_hull_meV_per_atom": 161, "magnetic_order": "antiferromagnetic", "kind_of_order_is_decided_in_this_method": false}, "notes_on_the_results": {"notes": ["What a shell has below the lowest energy that is counted, as in the 2s bands of N, O and F, is left out, so its count can be short. That limit may run through a band here, so the marks and centres of C 2p may depend on it.", "The remaining notes are on the crystal's structure and ground state.", "Its volume ends 8% smaller than in the measured structure from which it began. The calculation leaves out thermal and zero-point expansion.", "The magnetic order is undecided, since the lowest states are too close to rank with confidence."]}, "run_times": {"this_property": ["Our DFT code, r²SCAN+rVV10 single point with density of states (74 atoms, 36 k-points, 336-point k-mesh for the density of states, spin-polarised): 27 min on 16 vCPUs (Intel Xeon)."]}}